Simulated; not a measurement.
{"formula": "CaSiN2", "space_group": "Pbca", "property": "relaxed structure and formation energy", "method": {"name": "r²SCAN", "program": "dft", "known_error": "On compounds other than oxides and halides in our tests, it missed measured formation enthalpies by 0.06 eV per atom and volumes by 1.6% on average. Its competing phases and elements may have used any of our builds. Put on one zero, their energies agreed within 0.13 meV per atom in nine of ten, but about one magnetic run in fifty ended in another state."}, "notes": ["A learned potential took the relaxation's first steps, and DFT finished it. No distortion of lower symmetry was looked for, except any that an order of spins or orbitals brings, so the crystal may be unstable against one.", "The hull is built from a list of measured and predicted phases of these elements, in the same method. Most of those were relaxed by a learned potential and then loosely by DFT, which in a few left the potential's cell as it was.", "A label such as Ca1 counts that element's sites, in the structure's order.", "The formation energy is relative to fcc Ca, diamond Si and N₂ molecules.", "A real form can lie above another if it is made at high pressure or temperature. DFT can also misrank two forms, as r²SCAN puts rutile above anatase, and hcp Co above bcc.", "The gap in r²SCAN is typically 20 to 30% too narrow, by our tests."], "structure": {"cell": {"a": 5.121, "b": 10.196, "c": 14.788}, "sites": [["Ca", "8c", 0.1521, 0.2257, 0.1875], ["Ca", "8c", 0.241, 0.509, 0.5651], ["Si", "8c", 0.1837, 0.23, 0.4373], ["Si", "8c", 0.2272, 0.5163, 0.812], ["N", "8c", 0.0949, 0.5232, 0.2156], ["N", "8c", 0.1486, 0.7231, 0.0354], ["N", "8c", 0.1953, 0.5732, 0.4091], ["N", "8c", 0.2234, 0.1799, 0.8382]], "relaxed_in": "r²SCAN", "before_relaxation": {"source": "a measured one from the Crystallography Open Database", "space_group": "Pbca", "cell": {"a": 5.123, "b": 10.207, "c": 14.823}, "sites": [["Ca", "8c", 0.1538, 0.2259, 0.1876], ["Ca", "8c", 0.2414, 0.5097, 0.565], ["Si", "8c", 0.1828, 0.23, 0.4372], ["Si", "8c", 0.2265, 0.5166, 0.8121], ["N", "8c", 0.0949, 0.5226, 0.2155], ["N", "8c", 0.1495, 0.7239, 0.0354], ["N", "8c", 0.1972, 0.5732, 0.409], ["N", "8c", 0.2238, 0.1798, 0.8382]]}}, "values": {"formation_energy_eV_per_atom": -1.434, "energy_above_hull_meV_per_atom": 14, "cohesive_energy_eV_per_atom": 5.52, "band_gap_eV": 4.01, "gap_is_direct": true, "least_direct_gap_eV": 4.01, "density_g_per_cm3": 3.31, "volume_Å3_per_atom": 12.06, "magnetic_order": "none", "dimensions_of_bonding": 3, "is_polar": false, "nearest_neighbours_Å": {"Si–N": 1.73, "Ca–N": 2.4}, "neighbours": {"Ca1": "8 N at 2.43 to 3.10 Å, 2 Si at 3.03 and 3.10 Å and 1 Ca at 3.03 Å [2 more N at 3.68 to 3.71 Å]", "Ca2": "6 N (4 at 2.40 to 2.47 and 2 at 2.81 to 3.03 Å), 1 Si at 2.97 Å and 1 Ca at 3.03 Å [2 more N at 3.28 to 3.37 Å]", "Si1 and Si2": "4 N at 1.73 to 1.76 Å [SiN₄ tetrahedron, angles 104 to 120°]", "N1 and N3": "2 Si at 1.74 to 1.76 Å (126 to 129° apart) and 4 Ca (2 at 2.40 to 2.47 and 2 at 2.76 to 3.08 Å)", "N2 and N4": "2 Si at 1.73 to 1.75 Å (131 to 136° apart) and 3 Ca (2 at 2.43 to 2.47 and 1 at 2.81 to 3.10 Å)"}, "shortest_distances_of_other_pairs_Å": {"Si–Si": 3.13}, "lowest_mixture_of_other_formulas": [{"formula": "Ca2Si5N8", "space_group": "Cc", "share_of_atoms": 0.536, "formation_energy_eV_per_atom": -1.41, "structure_is_from": "the Materials Project"}, {"formula": "Ca5Si2N6", "space_group": "C2/c", "share_of_atoms": 0.464, "formation_energy_eV_per_atom": -1.348, "structure_is_from": "the Materials Project"}], "energy_above_that_mixture_meV_per_atom": -53}, "measured": ["Measured at 150 K: a = 5.123 Å, b = 10.207 Å and c = 14.823 Å (Gál et al., Inorganic Chemistry, 2004; COD 4311197). The relaxed volume is 0.4% smaller. In the measured cell, the relaxed fractional coordinates put every atom within 0.01 Å of its measured place.", "The measured optical gap is 4.5 eV, at an unstated temperature, by diffuse reflectance, taken here to be of the form with space group Pbca (quoted by Mohn et al., Journal of Chemical Theory and Computation, 2026).", "Measured: optical gap 4.16 eV (orthorhombic, approximate value, diffuse reflection spectrum).", "Measured: optical gap 4.16 eV (orthorhombic, powder, diffuse reflection spectrum).", "Measured: volume 12.11 Å³/atom (150 K, diffraction)."], "notes_on_the_results": {"notes": ["Through its 8 N, Ca1 shares faces with 3 Ca, edges with 1 Ca and 6 Si, and corners with 9 Ca and 4 Si. Through its 6 N, Ca2 shares a face with 1 Ca, edges with 3 Ca and 3 Si, and corners with 7 Ca (Ca–N–Ca 135 to 150°) and 6 Si. Through its 4 N, Si1 shares edges with 4 Ca, and corners with 5 Ca and 4 Si (Si–N–Si 126 to 136°). Through its 4 N, Si2 shares edges with 5 Ca, and corners with 5 Ca and 4 Si (Si–N–Si 126 to 136°).", "The crystal lies 14 meV per atom above another structure of this formula, one from our own calculations in space group P2_12_12_1. That structure has a formation energy of −1.449 eV per atom and 12.3 Å³ per atom, and is listed with 16 atoms in its primitive cell. On its own mesh of k-points, that structure's gap is 3.8 eV in r²SCAN.", "The relaxed crystal is itself among the listed phases, one from the Materials Project, and the Materials Project or the COD lists a sample in its space group.", "No moments survive from a start with parallel spins.", "The band gap is direct, at Γ. The conduction bands are as low at a point near k = (0, 0.17, 0), to within 0.01 eV. Here k is in the reciprocal axes of the conventional cell."]}, "run_times": {"relaxation_and_ground_state": ["The learned potential PET-MAD, first guess at the structure, which DFT may not use (64 atoms): 13 s on 4 vCPUs (Intel Xeon).", "r²SCAN single point (64 atoms, 16 k-points, spin-polarised): 80 s on 4 vCPUs (Intel Xeon 6975P-C).", "r²SCAN single point (64 atoms, 60 k-points): 3 s on one H100 GPU.", "r²SCAN relaxation (64 atoms, 16 k-points, 6 steps): 18 s on 16 vCPUs (AMD EPYC).", "r²SCAN single point with band energies, 2 runs (64 atoms, 16 k-points): 19 s (bands at 4 k-points) and 34 s (bands at 36 k-points) on 16 vCPUs (AMD EPYC).", "Together these used 25 vCPU-minutes and 3 s of an H100."]}}